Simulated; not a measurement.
{"formula": "Sc2FeRh5B2", "space_group": "P4/mbm", "property": "magnetic ground state among collinear orders", "method": {"name": "r²SCAN", "program": "dft", "known_error": "On metals of V to Ni other than oxides and halides in our tests, it told rightly whether a magnet has a net moment or is an antiferromagnet in 82 of 96, made strong magnets' net moments 14% too large on average, and gave moments to 13 of 22 that have no magnetic order. Its competing phases and elements may have used one too. Put on one zero, their energies agreed within 0.13 meV per atom in nine of ten, but about one magnetic run in fifty ended in another state."}, "notes": ["The moments are spins alone, and a site's is that within a sphere whose radius is about 0.4 of its atom's shortest bond.", "A label such as Rh1 counts that element's sites, in the structure's order.", "The polarisation is averaged over about 0.1 eV.", "Moments that are too large can reverse the polarisation's sign, as they do in iron.", "In our tests r²SCAN made most magnetic metals' net moments too large, a few by over half. A weak moment can be several times too large, and even a large one may not be real."], "caution": "Some of these results are doubtful; see the notes after them.", "structure": {"cell": {"a": 9.262, "c": 3.053}, "sites": [["Sc", "4g", 0.1749, 0.6749, 0], ["Fe", "2a", 0, 0, 0], ["Rh", "2c", 0, 0.5, 0.5], ["Rh", "8j", 0.0706, 0.2156, 0.5], ["B", "4g", 0.3756, 0.8756, 0]], "relaxed_in": "r²SCAN", "starting_structure": "a measured one from the Crystallography Open Database"}, "values": {"magnetic_order": "ferromagnetic", "kind_of_order_is_decided_in_this_method": true, "net_moment_μB_per_formula_unit": 4.75, "magnetisation_T": 0.42, "site_moments_μB": {"Sc": -0.05, "Fe": 3.47, "Rh1": 0.11, "Rh2": 0.35}, "spin_polarisation_at_fermi_level_percent": 8, "list_of_orders": [{"order": "parallel spins", "energy_meV_per_magnetic_atom": 0}, {"order": "spins opposed in none of the Fe–Fe pairs at 3.05 Å and half at 6.55 Å", "energy_meV_per_magnetic_atom": 42}, {"order": "spins opposed in none of the Fe–Fe pairs at 3.05 Å and all at 6.55 Å", "energy_meV_per_magnetic_atom": 59}, {"order": "spins opposed in half of the Fe–Fe pairs at 3.05 Å and none at 6.55 Å", "energy_meV_per_magnetic_atom": 106}, {"order": "spins opposed in all of the Fe–Fe pairs at 3.05 Å and none at 6.55 Å", "energy_meV_per_magnetic_atom": 149}]}, "measured": ["Measured: saturation moment per atom 0.33 μB (ordered Ti3Co5B2 type, maximum measured value)."], "ground_state": {"method": "r²SCAN", "program": "dft", "energy_above_hull_meV_per_atom": 0}, "notes_on_the_results": {"notes": ["By their coarse meshes of k-points, the list's energies can be several meV off.", "This is the lowest state found from nine collinear starts. The list's distances and energies, per Fe, are from rougher runs with fewer k-points, on the structure relaxed from parallel spins. With the two compared states relaxed and with the full k-points, the best other state lies 47 meV per Fe higher. The list leaves out further states, from +155 up."]}}